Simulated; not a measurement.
{"formula": "Tl2YUS4", "space_group": "P2/m", "property": "refractive index and optical absorption", "method": {"name": "r²SCAN+rVV10 by independent particles, moved to HSE06's gap, without excitons, local fields, phonons or spin–orbit coupling", "program": "dft", "known_error": "In our test on PbTe, whose gap spin–orbit coupling nearly closes, this method falsely made it a solar cell of 28% efficiency."}, "notes": ["Spin–orbit coupling, which is left out, splits a partly filled f shell, and may change the gap and this spectrum markedly.", "The onsets share the error of HSE06's gap. We have no test on such magnets, and in our tests on four magnetic dioxides of actinides HSE06 missed the measured gap by 0.3 eV on average.", "The remaining notes are on the crystal's structure and ground state.", "A partly filled 5f shell has several states in r²SCAN, and a calculation can end in one that is up to 0.1 eV per atom above the lowest, with another gap and another ranking of the magnetic orders.", "The ground state's moments on uranium are the spins alone, without the orbital moments that spin–orbit coupling brings. The real moments on uranium, and their order, may be quite different, or they may vanish.", "r²SCAN puts the filled 5f levels of uranium too high and the empty ones too low, so the real gap may be much wider than r²SCAN's.", "With spin–orbit coupling a gap in r²SCAN+rVV10 is usually too narrow, so it needn't be nearer the real one than the gap without.", "r²SCAN+rVV10 can choose the wrong magnetic order, or give one to a crystal that really has none."], "caution": "Some of these results are doubtful; see the notes after them.", "structure": {"cell": {"a": 6.994, "b": 4.034, "c": 7.844, "beta": 107.25}, "sites": [["Tl", "1a", 0, 0, 0], ["Tl", "1e", 0.5, 0.5, 0], ["Y", "1f", 0, 0.5, 0.5], ["U", "1g", 0.5, 0, 0.5], ["S", "2m", 0.2294, 0, 0.7005], ["S", "2n", 0.2606, 0.5, 0.2966]], "relaxed_in": "r²SCAN+rVV10", "starting_structure": "a calculated one from the Alexandria database"}, "values": {"refractive_index_at_long_wavelengths": 3.07, "electronic_permittivity": 9.41, "refractive_index_at_589_nm": 2.14, "refractive_index_at_589_nm_by_polarisation": {"along b": 1.65, "along a": 2.21, "perpendicular to the ab plane": 2.57}, "birefringence_at_long_wavelengths": 0.737, "birefringence_at_589_nm": 0.915, "abbe_number": null, "onset_of_direct_absorption_at_1_per_μm_eV": 0.99, "onset_above_band_gap_eV": 0.2, "onset_of_direct_absorption_at_10_per_μm_eV": 0.99, "direct_absorption_at_589_nm_per_μm": 17, "efficiency_of_an_ideal_solar_cell_0.5_μm_thick_by_direct_absorption_percent": 22.5}, "ground_state": {"method": "r²SCAN+rVV10", "program": "dft", "energy_above_hull_meV_per_atom": 33, "magnetic_order": "antiferromagnetic"}, "notes_on_the_results": {"notes": ["Spin–orbit coupling takes much of r²SCAN+rVV10's gap, so this spectrum, which lacks it, may be far from the real one.", "Every transition is moved up by 0.64 eV, which makes the least direct gap 0.99 eV, as in HSE06. The band gap in HSE06 is 0.79 eV, and without phonons nothing is absorbed between the two.", "The transition across r²SCAN+rVV10's least direct gap is weak: its Kane energy 2|p|²/m is 0.45 eV, as a mean over polarisations. No transition at that point up to 3.0 eV higher has a mean Kane energy of 1 eV. But absorption is strong just above that gap, so the transition across the least direct gap doesn't describe the edge.", "Some polarisation reaches 1 per μm at 0.99 eV, and at 1.42 eV all of them do, a spread of 0.43 eV. The first polarisation lies along b and the last nearly perpendicular to the ab plane, 90° apart.", "Up to 8 eV, the mean ε₂, smoothed by 0.1 eV, has peaks of 6.6 at 1.7 eV, 1.7 at 2.6 eV and 14 at 5.2 eV.", "Light of 589 nm lies above the direct gap, so the index there is the real part of a complex one, which we haven't tested and which can change fast with the wavelength. The mean index rises by 0.1305 from 656 to 486 nm, for an Abbe number of 8.5, which doesn't count, since the crystal absorbs at or near those wavelengths.", "Sunlight (AM1.5G) offers 54.9 mA/cm² above the band gap of 0.79 eV, of which a film 500 nm thick on a mirror, with no reflection at its front, absorbs 48.3 by direct transitions. With only the radiative loss of a perfect absorber with that gap, a film's efficiency would be 22.5%. That is as uncertain as the absorption near the edge.", "The shift exceeds the gap that it corrects, so the strength of the absorption near the edge is uncertain. Where that absorption is strong, the index is uncertain too, even at long wavelengths. In a magnet one shift for all transitions is crude, and those within an ion's own shell, which colour many such crystals, are missing. With Tl and uranium, spin–orbit coupling could lower the edge by anything from almost nothing to about 1.2 eV, and no value from this spectrum is corrected for that. If p, d or f levels of Tl and uranium form a band edge, spin–orbit coupling mixes them, which can brighten a weak or forbidden transition, though not one that parity forbids, and can shrink the spread between polarisations. r²SCAN+rVV10 misplaces the f levels of uranium, so the transitions from or to them are unreliable."]}, "run_times": {"this_property": ["HSE06 single point with band energies, 4 runs (16 atoms, 20 k-points, spin-polarised): from 9.2 min (bands at 10 k-points) to 28 min (bands at 14 k-points) on 16 vCPUs (Intel Xeon), summing to 90 min.", "PBEsol+U single point, 2 runs (16 atoms, 8 k-points, spin-polarised): 15 to 95 s each on 4 vCPUs (Intel Xeon).", "PBEsol+U search for the lowest filling of the orbitals (16 atoms, 8 k-points, spin-polarised, light settings): 2.3 min on 4 vCPUs (Intel Xeon).", "r²SCAN+rVV10 single point with independent-particle optics, 2 runs (16 atoms, 100 k-points, spin-polarised): 2.1 min (1 k-point for the optics, 55 empty bands) and 70 min (111 empty bands, k·p interpolation between the k-points) on 16 vCPUs (Intel Xeon).", "Together these used 44 vCPU-hours."]}}